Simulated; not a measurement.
{"formula": "YWB4", "space_group": "Pbam", "property": "vacancy", "of": {"defect": "Y vacancy", "charge": 0}, "method": {"name": "r²SCAN supercell, relaxed in a fixed cell", "program": "dft", "known_error": "In 25 pure metals the vacancy's energy was 0.3 eV from the measured one on average and up to 1.1 eV off, and five vacancies other than O's in compounds with a gap were 0.2 to 1.1 eV too low; no alloy or metallic compound was checked, and of magnetic compounds only two oxides, whose O vacancies were 0.3 and 0.9 eV too high."}, "notes": ["It is in a supercell of 96 atoms that repeats every 9.4 Å.", "In the compound the chemical potential of Y is at most its element's, and wherever it is lower, the vacancy costs less by as much.", "This functional tends to spread holes that may really be localised, with a distortion and a deep level, and no starting structure was made to localise a single one.", "Only the neutral defect was calculated, though in a crystal with a gap a charged one may cost less.", "The values leave out spin–orbit coupling.", "The remaining notes are on the crystal's structure and ground state.", "In an intermetallic compound, boride, carbide or silicide of a transition metal, the gap in r²SCAN can be too wide as well as too narrow."], "caution": "Some of these results are doubtful; see the notes after them.", "structure": {"cell": {"a": 6.03, "b": 11.653, "c": 3.62}, "sites": [["Y", "4g", 0.1272, 0.1494, 0], ["W", "4g", 0.1297, 0.4161, 0], ["B", "4h", 0.024, 0.693, 0.5], ["B", "4h", 0.1136, 0.5472, 0.5], ["B", "4h", 0.1341, 0.9681, 0.5], ["B", "4h", 0.214, 0.8139, 0.5]], "relaxed_in": "r²SCAN", "starting_structure": "a calculated one from the Materials Project"}, "values": {"formation_energy_with_its_atom_put_in_its_element_eV": 5.89, "the_same_with_no_atom_moved_eV": 6.03, "element_as": "hcp Y (space group P6_3/mmc, ferromagnetic in r²SCAN, unlike the real metal; the moments lower that metal by about 40 meV per Y atom)", "change_of_net_moment_muB": null}, "ground_state": {"method": "r²SCAN", "program": "dft", "energy_above_hull_meV_per_atom": 0, "magnetic_order": "none"}, "notes_on_the_results": {"notes": ["In the unrelaxed cell, electrons or holes crowd the bands, for which our own rough estimate has taken 0.29 eV off. Without such corrections, relaxing gains 0.26 eV.", "Relaxing moves the nearest atoms: 14 B by 0.03 Å inwards on average; 4 W by 0.04 Å inwards.", "It has no moment in this cell, where both spins share an odd number of electrons equally, though a lone vacancy would have at least one unpaired. The crystal's gap in r²SCAN is 0.29 eV, and the vacancy leaves 3.0 holes in the valence band or near it. Electrons or holes crowd the band of so small a cell, and an estimate of that, 0.19 eV, has been taken off the energy. Even so, the vacancy's energy can lie 0.5 eV from a lone one's.", "A learned potential (PET-OMat) gave DFT its first guess, and found no other low minimum by pushing the atoms around this vacancy."]}, "run_times": {"this_property": ["The learned potential PET-OMat, relaxations of a supercell with a vacancy (95 atoms, 1 defect position): 41 s on 16 vCPUs (Intel Xeon).", "r²SCAN relaxation in a fixed cell, 2 runs (8 k-points, 5 steps): 24 s (96 atoms) and 34 s (95 atoms) on 16 vCPUs (AMD EPYC).", "r²SCAN single point, 4 runs (95 atoms): from 17 s (8 k-points) to 81 s (8 k-points, spin-polarised) on 16 vCPUs (AMD EPYC), summing to 3.9 min.", "r²SCAN single point, 2 runs (24 atoms): 13 s (32 k-points) and 22 s (144 k-points) on 4 vCPUs (AMD EPYC).", "Together these used 91 vCPU-minutes.", "Its runs, timed or not, include those on the perfect crystal, but not any shared ones behind its element's energy."]}}